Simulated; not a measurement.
{"material": "amorphous Ho₂O₃ on 4H-SiC", "family": "amorphous insulators on GaN and silicon carbide", "design": {"channel": "4H-SiC", "host": "Ho", "guest": null, "share": 0.5, "nitrogen": 0}, "what": "one periodic stack of amorphous Ho₂O₃ and 4H-SiC(0001), with two interfaces", "formula": "Ho36C120H24O66Si120", "method": "Quenched from the melt with the learned potential PET-MAD, and partly relaxed in r²SCAN (our DFT code) with the channel's inner planes held. The barriers use this stack's line-up, HSE06 edges for the channel, and dielectric-dependent PBE0 edges for the vibrating glass. The channel is two mirrored halves, whose backs are capped with hydrogen and face each other across a gap.", "check_against_measurements": {"summary": "Barriers for holes were compared with 18 photoemission values from three groups, mostly of simple oxides on GaN. A change of insulator within one group's values was 0.63 eV off, against 1.03 eV for predicting no change, but among the metal oxides alone it was hardly better than predicting no change. Barriers for electrons failed the same check (1.6 eV off, no better than no change), and oxynitrides, the interface's own dipole and the other properties are unchecked.", "properties": {"barrier for holes": {"bar": "missed, with an error in a change of 0.63 eV, where 0.5 was allowed and predicting no change gives 1.03", "least_change_taken_as_resolved": "0.65 eV"}}, "failed": {"barrier for electrons": "an error in a change of 1.63 eV, against a bar of 0.50 and 1.60 for predicting no change"}}, "known_limit": "Against 12 measured cases on GaN and SiC, ten of this method's conduction edges were within about 0.8 eV, as often high as low. MgO's was about 3 eV too low, and that of an oxide of Al and Ti 1.5 eV too high. So a change in the barrier for electrons between insulators was no better than predicting none. Where our DFT code holds a lanthanide's 4f shell in the core, it uses pslibrary's PAW files with an added f projector. That projector was set by agreement with VASP, so a repeat in VASP isn't wholly independent.", "caveats": ["The learned potential treated Ho as Y. DFT has Ho with its 4f shell in the core, so the edges leave out any 4f levels.", "By our own rule, a cell is partly crystallised if its cations' strongest Bragg peak is over half a perfect crystal's. Glassy ones have 0.15 to 0.4 of it, and some lie between.", "The hybrid's gaps of these glasses can miss those of real films by about 2 eV either way. Silica's is 9.9 eV against a measured 8.9 (Afanas'ev and Stesmans, 2000), and MgO's barriers on GaN are 2.3 eV for holes and 0.1 for electrons, against a measured 1.2 and 2.8 (Supardan and colleagues, 2019)."], "caution": "Some of these results are doubtful; see the notes after them.", "quench_ps": 13.8, "partly_crystallised": false, "strongest_bragg_peak_of_the_cations": 0.488, "barriers_ev": {"electrons": -0.798, "holes": 2.905}, "r2scan_gap_at_one_k_point_ev": 1.89, "largest_force_left_ev_angstrom": 0.113, "structure_from_learned_potential": {"lattice_angstrom": [[9.228, 5.328, 0.0], [-9.228, 5.328, 0.0], [0.0, 0.0, 45.06]], "sites_fractional": [["Si", 0.996, 0.5013, 0.6087], ["Si", 0.1694, 0.8338, 0.6098], ["Si", 0.0002, 0.0026, 0.6098], ["Si", 0.1622, 0.3354, 0.6075], ["Si", 0.3349, 0.667, 0.6094], ["Si", 0.3336, 0.1716, 0.6088], ["Si", 0.5009, 0.5003, 0.6056], ["Si", 0.6673, 0.8292, 0.6095], ["Si", 0.504, 0.9985, 0.6086], ["Si", 0.6629, 0.3366, 0.6072], ["Si", 0.8367, 0.6687, 0.6082], ["Si", 0.8298, 0.1705, 0.6088], ["C", 0.1671, 0.6673, 0.5952], ["C", 0.3353, 0.0021, 0.596], ["C", 0.1653, 0.1681, 0.5949], ["C", 0.3318, 0.5003, 0.5941], ["C", 0.5018, 0.8318, 0.5947], ["C", 0.4968, 0.3325, 0.5928], ["C", 0.6699, 0.6676, 0.5937], ["C", 0.8325, 0.0014, 0.5959], ["C", 0.6647, 0.1682, 0.5942], ["C", 0.8324, 0.5017, 0.5938], ["C", 0.0036, 0.8371, 0.5953], ["C", 0.9968, 0.335, 0.5942], ["Si", 0.1667, 0.6669, 0.5529], ["Si", 0.3336, 0.0003, 0.553], ["Si", 0.1663, 0.1667, 0.5526], ["Si", 0.3326, 0.5002, 0.5522], ["Si", 0.5003, 0.8329, 0.5527], ["Si", 0.4992, 0.3327, 0.5517], ["Si", 0.6676, 0.6672, 0.5521], ["Si", 0.8331, 0.0002, 0.5531], ["Si", 0.6663, 0.1667, 0.5524], ["Si", 0.8333, 0.5005, 0.5522], ["Si", 0.0009, 0.8342, 0.5529], ["Si", 0.9992, 0.3336, 0.5524], ["C", 0.1667, 0.5, 0.5384], ["C", 0.3333, 0.8333, 0.5384], ["C", 0.1667, 1.0, 0.5384], ["C", 0.3333, 0.3333, 0.5384], ["C", 0.5, 0.6667, 0.5384], ["C", 0.5, 0.1667, 0.5384], ["C", 0.6667, 0.5, 0.5384], ["C", 0.8333, 0.8333, 0.5384], ["C", 0.6667, 1.0, 0.5384], ["C", 0.8333, 0.3333, 0.5384], ["C", 0.0, 0.6667, 0.5384], ["C", 0.0, 0.1667, 0.5384], ["Si", 0.1667, 0.5, 0.4964], ["Si", 0.3333, 0.8333, 0.4964], ["Si", 0.1667, 1.0, 0.4964], ["Si", 0.3333, 0.3333, 0.4964], ["Si", 0.5, 0.6667, 0.4964], ["Si", 0.5, 0.1667, 0.4964], ["Si", 0.6667, 0.5, 0.4964], ["Si", 0.8333, 0.8333, 0.4964], ["Si", 0.6667, 1.0, 0.4964], ["Si", 0.8333, 0.3333, 0.4964], ["Si", 0.0, 0.6667, 0.4964], ["Si", 0.0, 0.1667, 0.4964], ["C", 0.1667, 0.6667, 0.4824], ["C", 0.3333, 0.0, 0.4824], ["C", 0.1667, 0.1667, 0.4824], ["C", 0.3333, 0.5, 0.4824], ["C", 0.5, 0.8333, 0.4824], ["C", 0.5, 0.3333, 0.4824], ["C", 0.6667, 0.6667, 0.4824], ["C", 0.8333, 0.0, 0.4824], ["C", 0.6667, 0.1667, 0.4824], ["C", 0.8333, 0.5, 0.4824], ["C", 0.0, 0.8333, 0.4824], ["C", 0.0, 0.3333, 0.4824], ["Si", 0.1667, 0.6667, 0.4405], ["Si", 0.3333, 0.0, 0.4405], ["Si", 0.1667, 0.1667, 0.4405], ["Si", 0.3333, 0.5, 0.4405], ["Si", 0.5, 0.8333, 0.4405], ["Si", 0.5, 0.3333, 0.4405], ["Si", 0.6667, 0.6667, 0.4405], ["Si", 0.8333, 0.0, 0.4405], ["Si", 0.6667, 0.1667, 0.4405], ["Si", 0.8333, 0.5, 0.4405], ["Si", 0.0, 0.8333, 0.4405], ["Si", 0.0, 0.3333, 0.4405], ["C", 1.0, 0.5, 0.4267], ["C", 0.1667, 0.8333, 0.4267], ["C", 0.0, 0.0, 0.4267], ["C", 0.1667, 0.3333, 0.4267], ["C", 0.3333, 0.6667, 0.4267], ["C", 0.3333, 0.1667, 0.4267], ["C", 0.5, 0.5, 0.4267], ["C", 0.6667, 0.8333, 0.4267], ["C", 0.5, 1.0, 0.4267], ["C", 0.6667, 0.3333, 0.4267], ["C", 0.8333, 0.6667, 0.4267], ["C", 0.8333, 0.1667, 0.4267], ["Si", 1.0, 0.5, 0.3847], ["Si", 0.1667, 0.8333, 0.3847], ["Si", 0.0, 0.0, 0.3847], ["Si", 0.1667, 0.3333, 0.3847], ["Si", 0.3333, 0.6667, 0.3847], ["Si", 0.3333, 0.1667, 0.3847], ["Si", 0.5, 0.5, 0.3847], ["Si", 0.6667, 0.8333, 0.3847], ["Si", 0.5, 1.0, 0.3847], ["Si", 0.6667, 0.3333, 0.3847], ["Si", 0.8333, 0.6667, 0.3847], ["Si", 0.8333, 0.1667, 0.3847], ["C", 0.1667, 0.6667, 0.3707], ["C", 0.3333, 0.0, 0.3707], ["C", 0.1667, 0.1667, 0.3707], ["C", 0.3333, 0.5, 0.3707], ["C", 0.5, 0.8333, 0.3707], ["C", 0.5, 0.3333, 0.3707], ["C", 0.6667, 0.6667, 0.3707], ["C", 0.8333, 0.0, 0.3707], ["C", 0.6667, 0.1667, 0.3707], ["C", 0.8333, 0.5, 0.3707], ["C", 0.0, 0.8333, 0.3707], ["C", 0.0, 0.3333, 0.3707], ["H", 0.1667, 0.6667, 0.3469], ["H", 0.3333, 0.0, 0.3469], ["H", 0.1667, 0.1667, 0.3469], ["H", 0.3333, 0.5, 0.3469], ["H", 0.5, 0.8333, 0.3469], ["H", 0.5, 0.3333, 0.3469], ["H", 0.6667, 0.6667, 0.3469], ["H", 0.8333, 0.0, 0.3469], ["H", 0.6667, 0.1667, 0.3469], ["H", 0.8333, 0.5, 0.3469], ["H", 0.0, 0.8333, 0.3469], ["H", 0.0, 0.3333, 0.3469], ["Si", 0.9928, 0.495, 0.9993], ["Si", 0.1703, 0.8318, 0.9991], ["Si", 0.0025, 0.0052, 0.9997], ["Si", 0.1704, 0.3428, 0.9999], ["Si", 0.3366, 0.6712, 0.0001], ["Si", 0.3301, 0.1667, 0.9994], ["Si", 0.5014, 0.5022, 0.9989], ["Si", 0.6662, 0.8378, 0.9998], ["Si", 0.5092, 0.0143, 0.9996], ["Si", 0.6647, 0.3419, 0.0005], ["Si", 0.8407, 0.6761, 0.9984], ["Si", 0.8412, 0.1681, 0.0008], ["C", 0.1647, 0.6632, 0.0132], ["C", 0.3357, 0.0019, 0.0131], ["C", 0.1668, 0.172, 0.0136], ["C", 0.3382, 0.5059, 0.0138], ["C", 0.5015, 0.8408, 0.0136], ["C", 0.4967, 0.3346, 0.0141], ["C", 0.6692, 0.6702, 0.0127], ["C", 0.8343, 0.9997, 0.0143], ["C", 0.6749, 0.1769, 0.0137], ["C", 0.8335, 0.5062, 0.0135], ["C", 0.006, 0.8392, 0.0133], ["C", 0.0021, 0.3362, 0.0146], ["Si", 0.166, 0.6657, 0.0554], ["Si", 0.3336, 0.0001, 0.0554], ["Si", 0.1666, 0.1676, 0.0556], ["Si", 0.3343, 0.5009, 0.0557], ["Si", 0.5001, 0.8347, 0.0557], ["Si", 0.4991, 0.3335, 0.0558], ["Si", 0.6672, 0.6671, 0.0552], ["Si", 0.8335, 0.9996, 0.056], ["Si", 0.6681, 0.1686, 0.0558], ["Si", 0.8335, 0.5013, 0.0556], ["Si", 0.001, 0.8343, 0.0554], ["Si", 0.0004, 0.334, 0.056], ["C", 0.1667, 0.5, 0.0697], ["C", 0.3333, 0.8333, 0.0697], ["C", 0.1667, 1.0, 0.0697], ["C", 0.3333, 0.3333, 0.0697], ["C", 0.5, 0.6667, 0.0697], ["C", 0.5, 0.1667, 0.0697], ["C", 0.6667, 0.5, 0.0697], ["C", 0.8333, 0.8333, 0.0697], ["C", 0.6667, 1.0, 0.0697], ["C", 0.8333, 0.3333, 0.0697], ["C", 0.0, 0.6667, 0.0697], ["C", 0.0, 0.1667, 0.0697], ["Si", 0.1667, 0.5, 0.1118], ["Si", 0.3333, 0.8333, 0.1118], ["Si", 0.1667, 1.0, 0.1118], ["Si", 0.3333, 0.3333, 0.1118], ["Si", 0.5, 0.6667, 0.1118], ["Si", 0.5, 0.1667, 0.1118], ["Si", 0.6667, 0.5, 0.1118], ["Si", 0.8333, 0.8333, 0.1118], ["Si", 0.6667, 1.0, 0.1118], ["Si", 0.8333, 0.3333, 0.1118], ["Si", 0.0, 0.6667, 0.1118], ["Si", 0.0, 0.1667, 0.1118], ["C", 0.1667, 0.6667, 0.1258], ["C", 0.3333, 0.0, 0.1258], ["C", 0.1667, 0.1667, 0.1258], ["C", 0.3333, 0.5, 0.1258], ["C", 0.5, 0.8333, 0.1258], ["C", 0.5, 0.3333, 0.1258], ["C", 0.6667, 0.6667, 0.1258], ["C", 0.8333, 0.0, 0.1258], ["C", 0.6667, 0.1667, 0.1258], ["C", 0.8333, 0.5, 0.1258], ["C", 0.0, 0.8333, 0.1258], ["C", 0.0, 0.3333, 0.1258], ["Si", 0.1667, 0.6667, 0.1676], ["Si", 0.3333, 0.0, 0.1676], ["Si", 0.1667, 0.1667, 0.1676], ["Si", 0.3333, 0.5, 0.1676], ["Si", 0.5, 0.8333, 0.1676], ["Si", 0.5, 0.3333, 0.1676], ["Si", 0.6667, 0.6667, 0.1676], ["Si", 0.8333, 0.0, 0.1676], ["Si", 0.6667, 0.1667, 0.1676], ["Si", 0.8333, 0.5, 0.1676], ["Si", 0.0, 0.8333, 0.1676], ["Si", 0.0, 0.3333, 0.1676], ["C", 1.0, 0.5, 0.1815], ["C", 0.1667, 0.8333, 0.1815], ["C", 0.0, 0.0, 0.1815], ["C", 0.1667, 0.3333, 0.1815], ["C", 0.3333, 0.6667, 0.1815], ["C", 0.3333, 0.1667, 0.1815], ["C", 0.5, 0.5, 0.1815], ["C", 0.6667, 0.8333, 0.1815], ["C", 0.5, 1.0, 0.1815], ["C", 0.6667, 0.3333, 0.1815], ["C", 0.8333, 0.6667, 0.1815], ["C", 0.8333, 0.1667, 0.1815], ["Si", 1.0, 0.5, 0.2235], ["Si", 0.1667, 0.8333, 0.2235], ["Si", 0.0, 0.0, 0.2235], ["Si", 0.1667, 0.3333, 0.2235], ["Si", 0.3333, 0.6667, 0.2235], ["Si", 0.3333, 0.1667, 0.2235], ["Si", 0.5, 0.5, 0.2235], ["Si", 0.6667, 0.8333, 0.2235], ["Si", 0.5, 1.0, 0.2235], ["Si", 0.6667, 0.3333, 0.2235], ["Si", 0.8333, 0.6667, 0.2235], ["Si", 0.8333, 0.1667, 0.2235], ["C", 0.1667, 0.6667, 0.2375], ["C", 0.3333, 0.0, 0.2375], ["C", 0.1667, 0.1667, 0.2375], ["C", 0.3333, 0.5, 0.2375], ["C", 0.5, 0.8333, 0.2375], ["C", 0.5, 0.3333, 0.2375], ["C", 0.6667, 0.6667, 0.2375], ["C", 0.8333, 0.0, 0.2375], ["C", 0.6667, 0.1667, 0.2375], ["C", 0.8333, 0.5, 0.2375], ["C", 0.0, 0.8333, 0.2375], ["C", 0.0, 0.3333, 0.2375], ["H", 0.1667, 0.6667, 0.2613], ["H", 0.3333, 0.0, 0.2613], ["H", 0.1667, 0.1667, 0.2613], ["H", 0.3333, 0.5, 0.2613], ["H", 0.5, 0.8333, 0.2613], ["H", 0.5, 0.3333, 0.2613], ["H", 0.6667, 0.6667, 0.2613], ["H", 0.8333, 0.0, 0.2613], ["H", 0.6667, 0.1667, 0.2613], ["H", 0.8333, 0.5, 0.2613], ["H", 0.0, 0.8333, 0.2613], ["H", 0.0, 0.3333, 0.2613], ["O", 0.5795, 0.7839, 0.9017], ["Ho", 0.7712, 0.325, 0.6774], ["O", 0.6497, 0.0069, 0.8444], ["O", 0.1693, 0.8162, 0.9629], ["O", 0.5031, 0.4958, 0.6414], ["O", 0.5709, 0.2611, 0.8068], ["Ho", 0.5694, 0.2727, 0.7411], ["Ho", 0.1892, 0.1236, 0.7428], ["O", 0.5123, 0.9891, 0.645], ["O", 0.586, 0.5092, 0.9001], ["O", 0.7741, 0.0149, 0.7021], ["O", 0.3825, 0.3684, 0.8474], ["O", 0.8469, 0.6775, 0.6448], ["O", 0.015, 0.1673, 0.8538], ["O", 0.9868, 0.3708, 0.6973], ["Ho", 0.3638, 0.0475, 0.8032], ["O", 0.4122, 0.5881, 0.7953], ["Ho", 0.7599, 0.2563, 0.9388], ["O", 0.2258, 0.5979, 0.8482], ["Ho", 0.4235, 0.5774, 0.7442], ["O", 0.1723, 0.3628, 0.964], ["Ho", 0.2264, 0.8263, 0.738], ["O", 0.3623, 0.8426, 0.7991], ["O", 0.0023, 0.0074, 0.6468], ["O", 0.693, 0.4616, 0.708], ["O", 0.008, 0.8781, 0.7546], ["O", 0.8582, 0.1627, 0.9647], ["Ho", 0.8152, 0.9237, 0.7418], ["O", 0.0134, 0.5839, 0.8944], ["O", 0.5067, 0.4999, 0.9622], ["O", 0.3368, 0.6652, 0.6457], ["Ho", 0.2083, 0.7792, 0.8657], ["Ho", 0.601, 0.1749, 0.8592], ["O", 0.3212, 0.1613, 0.9634], ["O", 0.2132, 0.5672, 0.7477], ["Ho", 0.8261, 0.4282, 0.8018], ["O", 0.8189, 0.7658, 0.7082], ["Ho", 0.0111, 0.8422, 0.6769], ["O", 0.1522, 0.3346, 0.6444], ["O", 0.9679, 0.4712, 0.9629], ["O", 0.8214, 0.9246, 0.7992], ["Ho", 0.0216, 0.3844, 0.8682], ["Ho", 0.0645, 0.8939, 0.9338], ["O", 0.9993, 0.7548, 0.8462], ["Ho", 0.2146, 0.1502, 0.8597], ["Ho", 0.1587, 0.6052, 0.6771], ["O", 0.5853, 0.2125, 0.9055], ["Ho", 0.9901, 0.1473, 0.8058], ["O", 0.592, 0.7983, 0.7552], ["O", 0.7458, 0.5843, 0.7899], ["O", 0.654, 0.8385, 0.9634], ["O", 0.3497, 0.8246, 0.7001], ["Ho", 0.6784, 0.6855, 0.935], ["O", 0.3416, 0.6785, 0.9634], ["Ho", 0.483, 0.8627, 0.9358], ["O", 0.9862, 0.5021, 0.6449], ["Ho", 0.7517, 0.9032, 0.8699], ["O", 0.1728, 0.1059, 0.907], ["Ho", 0.3754, 0.0356, 0.6743], ["Ho", 0.6653, 0.6063, 0.6755], ["O", 0.8955, 0.2378, 0.9044], ["O", 0.3481, 0.0325, 0.8531], ["O", 0.0413, 0.6793, 0.7082], ["O", 0.6652, 0.8105, 0.6457], ["O", 0.1746, 0.2459, 0.7057], ["O", 0.8662, 0.8008, 0.9011], ["O", 0.6554, 0.3466, 0.6428], ["Ho", 0.4273, 0.5612, 0.8749], ["O", 0.2037, 0.4387, 0.9013], ["O", 0.9973, 0.1553, 0.7561], ["O", 0.8064, 0.3924, 0.8512], ["O", 0.6532, 0.3498, 0.964], ["O", 0.8043, 0.3727, 0.7537], ["Ho", 0.4744, 0.3086, 0.9325], ["O", 0.006, 0.0137, 0.9629], ["Ho", 0.864, 0.6201, 0.7391], ["Ho", 0.8333, 0.5974, 0.8768], ["O", 0.1756, 0.8346, 0.6469], ["O", 0.3599, 0.0627, 0.7552], ["O", 0.5685, 0.1634, 0.701], ["O", 0.0301, 0.6505, 0.7815], ["O", 0.0054, 0.3683, 0.8011], ["Ho", 0.3281, 0.3681, 0.6714], ["O", 0.5375, 0.044, 0.9635], ["O", 0.8253, 0.1835, 0.6451], ["O", 0.2928, 0.7937, 0.9086], ["O", 0.4273, 0.3678, 0.7581], ["Ho", 0.0052, 0.3608, 0.7445], ["O", 0.4639, 0.5871, 0.6965], ["O", 0.3347, 0.1833, 0.6457], ["O", 0.8556, 0.6977, 0.962], ["Ho", 0.5583, 0.8635, 0.6798], ["Ho", 0.5751, 0.8254, 0.805], ["Ho", 0.0553, 0.207, 0.9314], ["O", 0.1969, 0.9877, 0.7055], ["Ho", 0.9536, 0.8066, 0.8016], ["O", 0.6179, 0.7077, 0.8435], ["Ho", 0.5107, 0.4538, 0.8056], ["Ho", 0.1528, 0.5783, 0.933], ["O", 0.1558, 0.0671, 0.8082], ["Ho", 0.9703, 0.1639, 0.6766], ["Ho", 0.2073, 0.6021, 0.7989]]}, "structure_after_r2scan": {"lattice_angstrom": [[9.228, 5.328, 0.0], [-9.228, 5.328, 0.0], [0.0, 0.0, 45.06]], "sites_fractional": [["Si", 0.9956, 0.4991, 0.6088], ["Si", 0.1668, 0.8308, 0.6094], ["Si", 0.9986, 0.9988, 0.6098], ["Si", 0.1617, 0.3329, 0.6084], ["Si", 0.3321, 0.6645, 0.6096], ["Si", 0.3331, 0.167, 0.6092], ["Si", 0.4963, 0.4964, 0.6061], ["Si", 0.6657, 0.8256, 0.6089], ["Si", 0.5026, 0.9958, 0.6091], ["Si", 0.6635, 0.337, 0.6082], ["Si", 0.8336, 0.6652, 0.6075], ["Si", 0.8288, 0.1677, 0.6087], ["C", 0.1656, 0.6651, 0.5952], ["C", 0.3342, 0.999, 0.5961], ["C", 0.1651, 0.1659, 0.5956], ["C", 0.3293, 0.4983, 0.5943], ["C", 0.4999, 0.8296, 0.5949], ["C", 0.4963, 0.3302, 0.5935], ["C", 0.6662, 0.6629, 0.5936], ["C", 0.8316, 0.9991, 0.5959], ["C", 0.6634, 0.1671, 0.595], ["C", 0.8318, 0.4992, 0.5938], ["C", 0.0012, 0.8341, 0.5951], ["C", 0.9967, 0.3325, 0.5946], ["Si", 0.1665, 0.6664, 0.5529], ["Si", 0.3337, 0.9999, 0.5531], ["Si", 0.1664, 0.1665, 0.5529], ["Si", 0.3321, 0.4998, 0.5524], ["Si", 0.4998, 0.8324, 0.5527], ["Si", 0.4992, 0.3322, 0.552], ["Si", 0.6667, 0.666, 0.552], ["Si", 0.8331, 0.9998, 0.5531], ["Si", 0.6659, 0.1667, 0.5527], ["Si", 0.833, 0.4998, 0.5522], ["Si", 0.0004, 0.8337, 0.5527], ["Si", 0.9994, 0.3333, 0.5525], ["C", 0.1667, 0.5, 0.5384], ["C", 0.3333, 0.8333, 0.5384], ["C", 0.1667, 1.0, 0.5384], ["C", 0.3333, 0.3333, 0.5384], ["C", 0.5, 0.6667, 0.5384], ["C", 0.5, 0.1667, 0.5384], ["C", 0.6667, 0.5, 0.5384], ["C", 0.8333, 0.8333, 0.5384], ["C", 0.6667, 1.0, 0.5384], ["C", 0.8333, 0.3333, 0.5384], ["C", 0.0, 0.6667, 0.5384], ["C", 0.0, 0.1667, 0.5384], ["Si", 0.1667, 0.5, 0.4964], ["Si", 0.3333, 0.8333, 0.4964], ["Si", 0.1667, 1.0, 0.4964], ["Si", 0.3333, 0.3333, 0.4964], ["Si", 0.5, 0.6667, 0.4964], ["Si", 0.5, 0.1667, 0.4964], ["Si", 0.6667, 0.5, 0.4964], ["Si", 0.8333, 0.8333, 0.4964], ["Si", 0.6667, 1.0, 0.4964], ["Si", 0.8333, 0.3333, 0.4964], ["Si", 0.0, 0.6667, 0.4964], ["Si", 0.0, 0.1667, 0.4964], ["C", 0.1667, 0.6667, 0.4824], ["C", 0.3333, 0.0, 0.4824], ["C", 0.1667, 0.1667, 0.4824], ["C", 0.3333, 0.5, 0.4824], ["C", 0.5, 0.8333, 0.4824], ["C", 0.5, 0.3333, 0.4824], ["C", 0.6667, 0.6667, 0.4824], ["C", 0.8333, 0.0, 0.4824], ["C", 0.6667, 0.1667, 0.4824], ["C", 0.8333, 0.5, 0.4824], ["C", 0.0, 0.8333, 0.4824], ["C", 0.0, 0.3333, 0.4824], ["Si", 0.1667, 0.6667, 0.4405], ["Si", 0.3333, 0.0, 0.4405], ["Si", 0.1667, 0.1667, 0.4405], ["Si", 0.3333, 0.5, 0.4405], ["Si", 0.5, 0.8333, 0.4405], ["Si", 0.5, 0.3333, 0.4405], ["Si", 0.6667, 0.6667, 0.4405], ["Si", 0.8333, 0.0, 0.4405], ["Si", 0.6667, 0.1667, 0.4405], ["Si", 0.8333, 0.5, 0.4405], ["Si", 0.0, 0.8333, 0.4405], ["Si", 0.0, 0.3333, 0.4405], ["C", 1.0, 0.5, 0.4267], ["C", 0.1667, 0.8333, 0.4267], ["C", 0.0, 0.0, 0.4267], ["C", 0.1667, 0.3333, 0.4267], ["C", 0.3333, 0.6667, 0.4267], ["C", 0.3333, 0.1667, 0.4267], ["C", 0.5, 0.5, 0.4267], ["C", 0.6667, 0.8333, 0.4267], ["C", 0.5, 1.0, 0.4267], ["C", 0.6667, 0.3333, 0.4267], ["C", 0.8333, 0.6667, 0.4267], ["C", 0.8333, 0.1667, 0.4267], ["Si", 1.0, 0.5, 0.3847], ["Si", 0.1667, 0.8333, 0.3847], ["Si", 0.0, 0.0, 0.3847], ["Si", 0.1667, 0.3333, 0.3847], ["Si", 0.3333, 0.6667, 0.3847], ["Si", 0.3333, 0.1667, 0.3847], ["Si", 0.5, 0.5, 0.3847], ["Si", 0.6667, 0.8333, 0.3847], ["Si", 0.5, 1.0, 0.3847], ["Si", 0.6667, 0.3333, 0.3847], ["Si", 0.8333, 0.6667, 0.3847], ["Si", 0.8333, 0.1667, 0.3847], ["C", 0.1667, 0.6667, 0.3707], ["C", 0.3333, 0.0, 0.3707], ["C", 0.1667, 0.1667, 0.3707], ["C", 0.3333, 0.5, 0.3707], ["C", 0.5, 0.8333, 0.3707], ["C", 0.5, 0.3333, 0.3707], ["C", 0.6667, 0.6667, 0.3707], ["C", 0.8333, 0.0, 0.3707], ["C", 0.6667, 0.1667, 0.3707], ["C", 0.8333, 0.5, 0.3707], ["C", 0.0, 0.8333, 0.3707], ["C", 0.0, 0.3333, 0.3707], ["H", 0.1667, 0.6667, 0.3469], ["H", 0.3333, 0.0, 0.3469], ["H", 0.1667, 0.1667, 0.3469], ["H", 0.3333, 0.5, 0.3469], ["H", 0.5, 0.8333, 0.3469], ["H", 0.5, 0.3333, 0.3469], ["H", 0.6667, 0.6667, 0.3469], ["H", 0.8333, 0.0, 0.3469], ["H", 0.6667, 0.1667, 0.3469], ["H", 0.8333, 0.5, 0.3469], ["H", 0.0, 0.8333, 0.3469], ["H", 0.0, 0.3333, 0.3469], ["Si", 0.993, 0.4934, 0.9991], ["Si", 0.1701, 0.8307, 0.9988], ["Si", 0.0008, 0.0007, 0.9998], ["Si", 0.1687, 0.3404, 0.9996], ["Si", 0.3359, 0.6687, 0.0001], ["Si", 0.3284, 0.1646, 0.9992], ["Si", 0.5005, 0.4977, 0.9987], ["Si", 0.6648, 0.8335, 0.9992], ["Si", 0.5073, 0.0095, 0.9991], ["Si", 0.6653, 0.3375, 0.0007], ["Si", 0.8388, 0.6721, 0.9988], ["Si", 0.8406, 0.1642, 0.001], ["C", 0.1646, 0.662, 0.0128], ["C", 0.3353, 0.0006, 0.0128], ["C", 0.1651, 0.1697, 0.0133], ["C", 0.3375, 0.503, 0.0134], ["C", 0.501, 0.8377, 0.0133], ["C", 0.4969, 0.3313, 0.0139], ["C", 0.6678, 0.6669, 0.0125], ["C", 0.8327, 0.9956, 0.0141], ["C", 0.6736, 0.1724, 0.0134], ["C", 0.8331, 0.5033, 0.0134], ["C", 0.0048, 0.8358, 0.0133], ["C", 0.0012, 0.334, 0.0145], ["Si", 0.1659, 0.6654, 0.0553], ["Si", 0.3337, 0.9999, 0.0552], ["Si", 0.1662, 0.1673, 0.0555], ["Si", 0.3342, 0.5004, 0.0555], ["Si", 0.5001, 0.8342, 0.0555], ["Si", 0.4991, 0.3329, 0.0557], ["Si", 0.6668, 0.6666, 0.0551], ["Si", 0.8331, 0.9987, 0.0559], ["Si", 0.6679, 0.1678, 0.0557], ["Si", 0.8334, 0.5008, 0.0556], ["Si", 0.0009, 0.8338, 0.0554], ["Si", 0.0003, 0.3336, 0.056], ["C", 0.1667, 0.5, 0.0697], ["C", 0.3333, 0.8333, 0.0697], ["C", 0.1667, 1.0, 0.0697], ["C", 0.3333, 0.3333, 0.0697], ["C", 0.5, 0.6667, 0.0697], ["C", 0.5, 0.1667, 0.0697], ["C", 0.6667, 0.5, 0.0697], ["C", 0.8333, 0.8333, 0.0697], ["C", 0.6667, 1.0, 0.0697], ["C", 0.8333, 0.3333, 0.0697], ["C", 0.0, 0.6667, 0.0697], ["C", 0.0, 0.1667, 0.0697], ["Si", 0.1667, 0.5, 0.1118], ["Si", 0.3333, 0.8333, 0.1118], ["Si", 0.1667, 1.0, 0.1118], ["Si", 0.3333, 0.3333, 0.1118], ["Si", 0.5, 0.6667, 0.1118], ["Si", 0.5, 0.1667, 0.1118], ["Si", 0.6667, 0.5, 0.1118], ["Si", 0.8333, 0.8333, 0.1118], ["Si", 0.6667, 1.0, 0.1118], ["Si", 0.8333, 0.3333, 0.1118], ["Si", 0.0, 0.6667, 0.1118], ["Si", 0.0, 0.1667, 0.1118], ["C", 0.1667, 0.6667, 0.1258], ["C", 0.3333, 0.0, 0.1258], ["C", 0.1667, 0.1667, 0.1258], ["C", 0.3333, 0.5, 0.1258], ["C", 0.5, 0.8333, 0.1258], ["C", 0.5, 0.3333, 0.1258], ["C", 0.6667, 0.6667, 0.1258], ["C", 0.8333, 0.0, 0.1258], ["C", 0.6667, 0.1667, 0.1258], ["C", 0.8333, 0.5, 0.1258], ["C", 0.0, 0.8333, 0.1258], ["C", 0.0, 0.3333, 0.1258], ["Si", 0.1667, 0.6667, 0.1676], ["Si", 0.3333, 0.0, 0.1676], ["Si", 0.1667, 0.1667, 0.1676], ["Si", 0.3333, 0.5, 0.1676], ["Si", 0.5, 0.8333, 0.1676], ["Si", 0.5, 0.3333, 0.1676], ["Si", 0.6667, 0.6667, 0.1676], ["Si", 0.8333, 0.0, 0.1676], ["Si", 0.6667, 0.1667, 0.1676], ["Si", 0.8333, 0.5, 0.1676], ["Si", 0.0, 0.8333, 0.1676], ["Si", 0.0, 0.3333, 0.1676], ["C", 1.0, 0.5, 0.1815], ["C", 0.1667, 0.8333, 0.1815], ["C", 0.0, 0.0, 0.1815], ["C", 0.1667, 0.3333, 0.1815], ["C", 0.3333, 0.6667, 0.1815], ["C", 0.3333, 0.1667, 0.1815], ["C", 0.5, 0.5, 0.1815], ["C", 0.6667, 0.8333, 0.1815], ["C", 0.5, 1.0, 0.1815], ["C", 0.6667, 0.3333, 0.1815], ["C", 0.8333, 0.6667, 0.1815], ["C", 0.8333, 0.1667, 0.1815], ["Si", 1.0, 0.5, 0.2235], ["Si", 0.1667, 0.8333, 0.2235], ["Si", 0.0, 0.0, 0.2235], ["Si", 0.1667, 0.3333, 0.2235], ["Si", 0.3333, 0.6667, 0.2235], ["Si", 0.3333, 0.1667, 0.2235], ["Si", 0.5, 0.5, 0.2235], ["Si", 0.6667, 0.8333, 0.2235], ["Si", 0.5, 1.0, 0.2235], ["Si", 0.6667, 0.3333, 0.2235], ["Si", 0.8333, 0.6667, 0.2235], ["Si", 0.8333, 0.1667, 0.2235], ["C", 0.1667, 0.6667, 0.2375], ["C", 0.3333, 0.0, 0.2375], ["C", 0.1667, 0.1667, 0.2375], ["C", 0.3333, 0.5, 0.2375], ["C", 0.5, 0.8333, 0.2375], ["C", 0.5, 0.3333, 0.2375], ["C", 0.6667, 0.6667, 0.2375], ["C", 0.8333, 0.0, 0.2375], ["C", 0.6667, 0.1667, 0.2375], ["C", 0.8333, 0.5, 0.2375], ["C", 0.0, 0.8333, 0.2375], ["C", 0.0, 0.3333, 0.2375], ["H", 0.1667, 0.6667, 0.2613], ["H", 0.3333, 0.0, 0.2613], ["H", 0.1667, 0.1667, 0.2613], ["H", 0.3333, 0.5, 0.2613], ["H", 0.5, 0.8333, 0.2613], ["H", 0.5, 0.3333, 0.2613], ["H", 0.6667, 0.6667, 0.2613], ["H", 0.8333, 0.0, 0.2613], ["H", 0.6667, 0.1667, 0.2613], ["H", 0.8333, 0.5, 0.2613], ["H", 0.0, 0.8333, 0.2613], ["H", 0.0, 0.3333, 0.2613], ["O", 0.572, 0.7539, 0.9009], ["Ho", 0.7477, 0.2901, 0.6785], ["O", 0.6281, 0.9702, 0.8462], ["O", 0.17, 0.8188, 0.9626], ["O", 0.4871, 0.4859, 0.642], ["O", 0.5624, 0.2335, 0.8052], ["Ho", 0.5566, 0.255, 0.7429], ["Ho", 0.166, 0.0903, 0.7431], ["O", 0.5094, 0.9838, 0.6459], ["O", 0.5823, 0.4842, 0.9011], ["O", 0.7587, 0.9912, 0.6997], ["O", 0.3821, 0.34, 0.8483], ["O", 0.8397, 0.6699, 0.6441], ["O", 0.0303, 0.1725, 0.8519], ["O", 0.9663, 0.3461, 0.6975], ["Ho", 0.3535, 0.0239, 0.8034], ["O", 0.3943, 0.5626, 0.7948], ["Ho", 0.7715, 0.2545, 0.939], ["O", 0.201, 0.5739, 0.846], ["Ho", 0.4152, 0.5533, 0.7447], ["O", 0.1693, 0.3612, 0.9633], ["Ho", 0.2151, 0.8064, 0.7377], ["O", 0.354, 0.82, 0.7961], ["O", 0.9994, 0.9985, 0.647], ["O", 0.6829, 0.438, 0.7087], ["O", 0.9816, 0.8531, 0.7548], ["O", 0.8597, 0.1561, 0.9649], ["Ho", 0.7995, 0.896, 0.7374], ["O", 0.0084, 0.5605, 0.8953], ["O", 0.5059, 0.4892, 0.962], ["O", 0.3315, 0.6634, 0.6463], ["Ho", 0.1935, 0.7495, 0.8667], ["Ho", 0.5897, 0.1449, 0.8599], ["O", 0.3163, 0.1624, 0.9632], ["O", 0.2012, 0.5347, 0.7465], ["Ho", 0.813, 0.4015, 0.8019], ["O", 0.8085, 0.7396, 0.7065], ["Ho", 0.0003, 0.8232, 0.6755], ["O", 0.1526, 0.3306, 0.6458], ["O", 0.9698, 0.4684, 0.9626], ["O", 0.8121, 0.894, 0.8128], ["Ho", 0.0203, 0.3652, 0.8684], ["Ho", 0.0449, 0.8694, 0.9343], ["O", 0.9814, 0.7129, 0.8454], ["Ho", 0.2078, 0.1271, 0.86], ["Ho", 0.1441, 0.5757, 0.6783], ["O", 0.5907, 0.1946, 0.9057], ["Ho", 0.9791, 0.118, 0.8066], ["O", 0.595, 0.7712, 0.7581], ["O", 0.7378, 0.5601, 0.7914], ["O", 0.6514, 0.828, 0.9625], ["O", 0.3362, 0.8039, 0.7003], ["Ho", 0.6718, 0.6691, 0.9352], ["O", 0.3412, 0.6749, 0.9632], ["Ho", 0.4832, 0.8521, 0.935], ["O", 0.9877, 0.4995, 0.6449], ["Ho", 0.7352, 0.8556, 0.8662], ["O", 0.1492, 0.0731, 0.9057], ["Ho", 0.3597, 0.0107, 0.6746], ["Ho", 0.659, 0.5732, 0.6744], ["O", 0.9079, 0.2326, 0.9062], ["O", 0.3373, 0.0061, 0.8528], ["O", 0.0315, 0.6595, 0.7077], ["O", 0.6627, 0.8023, 0.6448], ["O", 0.1587, 0.2236, 0.7067], ["O", 0.8526, 0.7675, 0.8995], ["O", 0.6602, 0.3554, 0.6444], ["Ho", 0.4243, 0.5276, 0.8777], ["O", 0.2071, 0.4191, 0.9005], ["O", 0.97, 0.1178, 0.7565], ["O", 0.7966, 0.3612, 0.851], ["O", 0.6581, 0.3425, 0.9639], ["O", 0.792, 0.3484, 0.7539], ["Ho", 0.4831, 0.2935, 0.934], ["O", 0.0021, 0.002, 0.9629], ["Ho", 0.8568, 0.5986, 0.7387], ["Ho", 0.826, 0.5637, 0.8778], ["O", 0.1706, 0.8316, 0.6464], ["O", 0.3407, 0.0412, 0.7556], ["O", 0.545, 0.1465, 0.7022], ["O", 0.0234, 0.6335, 0.779], ["O", 0.9924, 0.3428, 0.7979], ["Ho", 0.3203, 0.3438, 0.6725], ["O", 0.5332, 0.0328, 0.9627], ["O", 0.8228, 0.1777, 0.6451], ["O", 0.2926, 0.7604, 0.9074], ["O", 0.4253, 0.3566, 0.7589], ["Ho", 0.9906, 0.3309, 0.7449], ["O", 0.4607, 0.5702, 0.6967], ["O", 0.3342, 0.1715, 0.6465], ["O", 0.8513, 0.6903, 0.9621], ["Ho", 0.5326, 0.8232, 0.6769], ["Ho", 0.556, 0.7942, 0.8058], ["Ho", 0.0578, 0.1914, 0.9326], ["O", 0.18, 0.9626, 0.7062], ["Ho", 0.9384, 0.7778, 0.8023], ["O", 0.5861, 0.6581, 0.8417], ["Ho", 0.5043, 0.4421, 0.8075], ["Ho", 0.1574, 0.5528, 0.9333], ["O", 0.1432, 0.0401, 0.8078], ["Ho", 0.9591, 0.1467, 0.6759], ["Ho", 0.1919, 0.5785, 0.7974]]}, "definitions": "The barrier for holes is the channel's valence edge less the insulator's, and that for electrons is the insulator's conduction edge less the channel's. By our own rule, the glass's valence edge passes over one filled level for every 20 anions, which in oxides usually puts it 0.2 to 0.7 eV under the highest, and with nitrogen can put it further. Its conduction edge passes over up to as many empty levels that are spread over fewer than ten atoms.", "notes_on_the_results": {"caveats": ["Half or more of this design's stacks partly crystallised, so its mean barriers aren't those of a wholly amorphous insulator."]}, "run_times": ["r²SCAN and HSE06 on the channel's crystal in our DFT code (8 atoms): 8 s on 16 vCPUs (Intel Xeon).", "melt, quench and vibrations of the glass with PET-MAD, 6 runs (95 atoms): 888 to 1,069 s each on 4 vCPUs (Intel Xeon).", "r²SCAN relaxation of the glass in our DFT code, 6 runs (95 atoms): 86 to 418 s each on 16 vCPUs (AMD EPYC).", "levels of the glass in our DFT code, once with HSE06 and twice with dielectric-dependent PBE0, 6 runs (95 atoms): 182 to 625 s each on 16 vCPUs (AMD EPYC, Intel Xeon).", "melt and quench of the insulator on the channel with PET-MAD, 10 runs (270 atoms): 905 to 1,355 s each on 16 vCPUs (AMD EPYC, Intel Xeon).", "r²SCAN relaxation of the stack in our DFT code, 10 runs (366 atoms): 257 to 642 s each on 16 vCPUs (AMD EPYC, Intel Xeon)."]}